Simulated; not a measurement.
{"formula": "Fe2Pt3Zn", "space_group": "P4/mmm", "property": "electric field gradients and quadrupole couplings", "method": {"name": "r²SCAN", "program": "dft", "known_error": "These runs use the DFT code's usual PAW data, as the ground state did."}, "notes": ["The gradients are for atoms at rest. Vzz is the tensor's principal value of largest size. A coupling is the size of eQVzz/h, for the isotope's tabulated quadrupole moment Q (Stone, IAEA, INDC(NDS)-0833, 2021). A site's number counts its element's sites in the structure's order.", "Spin–orbit coupling is left out, which can move the gradients at and beside Pt. In our tests it moved some heavy elements' by next to nothing, and Bi's in Bi₂Se₃ by over half.", "The gradients are those of the magnetic state, whose order, uneven filling of the orbitals or slight distortion can give a site a gradient or an asymmetry that the structure's symmetry forbids. Where it makes a site's atoms differ, the largest is given. An NQR line leaves out the hyperfine field of that order, which would split it.", "The remaining notes are on the crystal's structure and ground state.", "r²SCAN puts the magnetic metals Cr, Fe and Co too low in energy beside many of their compounds, so one that has been made can seem unstable, most of all where that element is among its competing phases.", "r²SCAN can give a metal moments that are too large, or that the real one lacks, and can choose the wrong order."], "caution": "Some of these results are doubtful; see the notes after them.", "structure": {"cell": {"a": 2.773, "c": 10.923}, "sites": [["Fe", "2g", 0, 0, 0.1676], ["Pt", "1c", 0.5, 0.5, 0], ["Pt", "2h", 0.5, 0.5, 0.3335], ["Zn", "1b", 0, 0, 0.5]], "relaxed_in": "r²SCAN", "starting_structure": "a calculated one from the Alexandria database"}, "values": {"sites": {"Fe": {"Vzz_1e21_V_per_m2": 2.65, "asymmetry": 0.0}, "Pt1": {"Vzz_1e21_V_per_m2": 4.85, "asymmetry": 0.0, "Vzz_axis": "along c"}, "Pt2": {"Vzz_1e21_V_per_m2": 16.0, "asymmetry": 0.0, "Vzz_axis": "along c"}, "Zn": {"Vzz_1e21_V_per_m2": -2.07, "asymmetry": 0.0, "isotope": "67Zn", "quadrupole_coupling_size_MHz": 6.12, "highest_NQR_line_MHz": 1.84}}}, "ground_state": {"method": "r²SCAN", "program": "dft", "energy_above_hull_meV_per_atom": 5, "magnetic_order": "ferromagnetic"}, "notes_on_the_results": {"notes": ["By Löwdin's projections in the DFT code, Pt1's d orbitals hold 9.06 electrons, and dxy + dx²−y² − (dxz + dyz)/2 − dz² is −0.05, with z along the axis of Vzz; Pt2's d orbitals hold 9.18 electrons, and dxy + dx²−y² − (dxz + dyz)/2 − dz² is −0.07, with z along the axis of Vzz. These counts move charge from anions to cations, so they compare only between sites with like neighbours, and to about 0.03 electron. A positive imbalance makes Vzz more positive, but uneven p orbitals, which aren't counted, often outweigh it.", "The gradient at Pt1 and Pt2 is what is left of large parts that cancel.", "At Fe and Zn, a coarser mesh of k-points may change the gradient by up to a quarter, or by 0.04 × 10²¹ V/m² where it is small.", "We haven't compared a gradient at Pt1 and Pt2 with measurement, so the known error doesn't cover it."]}, "run_times": {"this_property": ["r²SCAN single point with electric field gradients (6 atoms, 4,500 k-points, spin-polarised): 2.0 min on 4 vCPUs (Intel Xeon).", "r²SCAN single point with electric field gradients on a coarser k-mesh as a check (6 atoms, 2,048 k-points, spin-polarised): 1.7 min on 4 vCPUs (Intel Xeon).", "r²SCAN single point (6 atoms, 1,296 k-points, spin-polarised): 64 s on 4 vCPUs (AMD EPYC).", "Together these used 19 vCPU-minutes."]}}